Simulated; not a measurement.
{"property": "XPS core-level shifts at a defect", "host": "α-quartz SiO₂", "formula": "SiO2", "space_group": "P3_221", "defect": "Sn on a site of Si next to an interstitial H", "symbol": "Sn_Si–H_i(+1)", "charge": 1, "series": ["Core-level shifts of Sn in α-quartz SiO₂", "Core-level shifts of the host's atoms around a guest on a site of Si next to an interstitial H in α-quartz SiO₂"], "method": "Every value is calculated by DFT, and not measured, in the plane-wave PAW program VASP 6.6.1. The cell has 144 sites, on a lattice from r²SCAN in our DFT code, with one mean-value k-point, a cutoff of 410 eV and the PAW files H, O, Si_GW and Sn_d. The start is the lowest state of this charge in an earlier search of many sites, shapes and spins, in r²SCAN and HSE06. Its relaxation is in the meta-GGA r²SCAN, as a closed shell. That state's bonds, charges and core levels are used to choose at most three atoms, within 5.5 Å of the defect. On that structure, r²SCAN, the screened hybrid HSE06 and the GGA PBEsol give each one's binding energy as the difference of two total energies (ΔSCF), without and with a whole core hole. Its electron leaves the cell, the valence electrons relax, and the atoms and the other core electrons are held. The hole has no spin, and there is no spin–orbit coupling. Such an energy holds a constant of the PAW file, so only its shift is given, from a reference in the same supercell. Our own code aligns each cell with the perfect one by its far atoms' core levels, and takes out the potential of a charged defect's images, as Kumagai and Oba's point charges (Phys. Rev. B 89, 195205) in the crystal's calculated static permittivity. Bader charges are from critic2, with the smooth valence density summed in the whole density's basins, so they can differ from all-electron ones. The warm-ups start from neutral atoms' density, which in a charged cell draws a harmless warning from VASP's mixer (BRMIX).", "definitions": "A positive shift is to a higher binding energy. It's that between two peaks of one sample, with one Fermi level, in the limit of few defects. A defect that moves the Fermi level also moves all the peaks together, which isn't counted. A charged defect's own potential is counted, with no screening by free carriers or by a nearby defect of the other sign. The initial-state part is from the Kohn–Sham core level in the ground state, and the screening part is the rest, which is negative where the electrons screen the hole better than at the reference. The final state is the one that an SCF with a closed shell reached, and there are no satellites, widths or intensities. Few atoms lie beside a dilute defect, so a shift doesn't show that its peak could be seen. A small v is a vacancy.", "lab_check": "This method missed its lab check, whose mark was a mean miss of 25%. On 36 shifts of a host's atom with one or two known bonds changed, r²SCAN's mean miss was 0.63 eV, or 56% of the measured shifts' mean size (59% in HSE06 and 52% in PBEsol). Of the 34 that were measured at 0.3 eV or more, it gave 33 the right sign and 1 almost no shift, but it gave the smaller shift of Si–H in silicon the wrong sign. All are lines of O, C, Si, Ge or As, so no metal's line was checked, and none was measured at a lone defect in a bulk crystal. They are of the same bond at a surface, at an interface or in a film, where its strain, screening and charge differ. Our shift was too large in 13 of the 14 where our defect was charged (mostly O–H), and too small in 15 of the 22 where it was neutral. On 6 shifts between two forms of a guest, mostly in heavily doped or implanted samples, r²SCAN's mean miss was 2.55 eV (89%), with every sign right. Most of that miss is from two shifts in SiO₂ between forms of opposite charge, which it made about 2.5 times too large.", "known_error": "In our tests in r²SCAN, a cell about twice as large moved 35 shifts at 16 charged defects by a mean 0.02 eV (1.5% of their mean size) and at most 0.08, and 12 shifts at 6 neutral ones by a mean 0.04 eV (6%) and at most 0.15, at a deep defect in silicon. A cutoff of 600 eV with harder PAW files for the light elements moved 20 shifts by a mean 0.01 eV (0.7%). Like atoms' core levels in the perfect cells differ by up to 0.04 eV, and mostly by under 0.01, so a shift of under 0.1 eV means little. Searching 61 defects again, with three times the random moves, found a lower state at 7 of their 183 stable charges (4%).", "notes": ["H has no core level.", "In our tests on a few gas molecules, the frozen core of this PAW file for Si made Si 2p shifts about 10% larger than all-electron ΔSCF's in PySCF with bonds to F or Cl, and about 20% with bonds to O."], "lines": [{"line": "Sn 3d", "atom": "Sn1", "which": "the defect's own Sn", "neighbours_in_r²SCAN": "4 O at 1.89 to 2.09 Å", "Bader_charge_in_r²SCAN_e": 2.51, "against": "the line of Sn_Si(0) in the same crystal", "shift_eV": {"r²SCAN": 1.61, "HSE06": 1.66, "PBEsol": 1.53}, "agreement_between_methods": "The three methods agree on the sign. They span 0.13 eV, or 8% of their mean size.", "parts_in_r²SCAN_eV": {"initial_state": 1.68, "screening": -0.07}, "alignment_and_images_included_in_r²SCAN_eV": 0.74, "reference_sites_in_r²SCAN": [{"neighbours": "4 O at 1.91 to 1.92 Å", "Bader_charge_e": 2.53}]}, {"line": "O 1s", "atom": "O3", "which": "an O that is bonded to H, and is on or near a site of its own, 1.0 Å from the nearest part of the defect", "neighbours_in_r²SCAN": "1 H at 1.00 Å, 1 Si at 1.71 Å and 1 Sn at 2.09 Å", "Bader_charge_in_r²SCAN_e": -1.45, "against": "the line of O in the perfect crystal", "shift_eV": {"r²SCAN": 3.04, "HSE06": 3.11, "PBEsol": 2.89}, "agreement_between_methods": "The three methods agree on the sign. They span 0.22 eV, or 7% of their mean size.", "parts_in_r²SCAN_eV": {"initial_state": 3.27, "screening": -0.23}, "alignment_and_images_included_in_r²SCAN_eV": 0.82, "reference_sites_in_r²SCAN": [{"neighbours": "2 Si at 1.61 to 1.62 Å", "Bader_charge_e": -1.62}]}, {"line": "Si 2p", "atom": "Si8", "which": "of the Si at and around the defect, the one with the largest initial-state shift, which is on or near a site of its own, 2.3 Å from the nearest part of the defect", "neighbours_in_r²SCAN": "4 O at 1.59 to 1.71 Å", "Bader_charge_in_r²SCAN_e": 3.22, "against": "the line of Si in the perfect crystal", "shift_eV": {"r²SCAN": 1.45, "HSE06": 1.48, "PBEsol": 1.41}, "agreement_between_methods": "The three methods agree on the sign. They span 0.07 eV, or 5% of their mean size.", "parts_in_r²SCAN_eV": {"initial_state": 1.49, "screening": -0.04}, "alignment_and_images_included_in_r²SCAN_eV": 0.8, "reference_sites_in_r²SCAN": [{"neighbours": "4 O at 1.61 to 1.62 Å", "Bader_charge_e": 3.23}]}], "structure_in_r²SCAN": {"shape": "One Sn lies on a 4-fold site of Si, with 4 O at 1.89 to 2.09 Å. One H lies between the sites, with 1 O at 1.00 Å. Those two atoms are 2.63 Å apart.", "largest_force_eV_per_Å": 0.03, "triplet_above_the_closed_shell_at_this_structure_and_k_point_eV": 4.85, "nearest_and_most_shifted_atoms": {"columns": "atom, x, y and z (Å from the defect's middle), Bader charge (e), and initial-state shift (eV; O 1s, Si 2p and Sn 3d) from its own site in the perfect crystal, or for one of the defect's own atoms from its reference", "rows": ["Sn1 0.644 0.994 -0.573 +2.51 +1.68", "H2 -0.644 -0.994 0.574 +0.72 –", "O3 -0.645 -0.009 0.729 -1.45 +3.27", "O4 2.252 1.359 0.343 -1.39 +1.29", "O5 -0.288 2.597 -0.950 -1.40 +1.27", "O6 0.476 -0.359 -1.900 -1.39 +1.30", "O7 -0.586 -2.880 0.319 -1.61 +1.26", "Si8 -2.120 0.555 1.398 +3.22 +1.49", "O9 -2.690 -0.786 2.030 -1.61 +1.12", "O10 -2.525 -1.942 -1.068 -1.62 +0.83", "O11 0.597 -2.523 2.575 -1.62 +0.82", "Si12 -1.993 -3.313 -0.407 +3.23 +0.92", "Si13 0.452 -3.594 1.378 +3.23 +0.87", "O14 -2.986 1.111 0.175 -1.61 +1.14", "Si15 1.553 -1.485 -2.365 +3.22 +0.66", "Si16 -1.144 3.038 -2.270 +3.22 +0.67", "O17 -1.783 1.685 2.459 -1.61 +1.21"]}, "references": {"Sn_Si(0)": "One Sn lies on a 4-fold site of Si, with 4 O at 1.91 to 1.92 Å."}, "primitive_cell_Å": ["4.9192 0.0000 0.0000", "-2.4596 4.2602 0.0000", "0.0000 0.0000 5.4160"], "supercell_matrix": [[-2, 1, 0], [-2, -3, 0], [2, 1, 2]], "nearest_image_Å": 13}, "run_times": ["r²SCAN relaxation in VASP, with core levels and a triplet's single point (145 atoms): 1,365 s on 16 vCPUs (AMD EPYC).", "r²SCAN relaxation of the perfect cell in VASP, with core levels and Bader charges (144 atoms): 271 s on 16 vCPUs (Intel Xeon).", "r²SCAN relaxation in VASP, with core levels, a triplet's single point and Bader charges (144 atoms): 1,082 s on 16 vCPUs (AMD EPYC).", "r²SCAN single point in VASP, and its Bader charges in critic2, 3 runs (144 to 145 atoms): 191 to 197 s each on 16 vCPUs (AMD EPYC).", "r²SCAN single points without a core hole and with each, in VASP, from a semilocal warm-up, 4 runs (144 to 145 atoms): 248 to 866 s each on 16 vCPUs (AMD EPYC, Intel Xeon).", "HSE06 single point without a core hole, in VASP, from a semilocal warm-up, 3 runs (144 to 145 atoms): 578 to 610 s each on 16 vCPUs (AMD EPYC, Intel Xeon).", "HSE06 single point with a core hole, in VASP, from a semilocal warm-up, 6 runs (144 to 145 atoms): 615 to 1,044 s each on 16 vCPUs (AMD EPYC).", "PBEsol single points without a core hole and with each, in VASP, from a semilocal warm-up, 4 runs (144 to 145 atoms): 152 to 234 s each on 16 vCPUs (AMD EPYC).", "PBEsol single point without a core hole, in VASP, from a semilocal warm-up (144 atoms): 74 s on 16 vCPUs (Intel Xeon)."]}